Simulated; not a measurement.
{"formula": "LuCuS2", "space_group": "Pnma", "property": "refractive index and optical absorption", "method": {"name": "r²SCAN by independent particles, moved to HSE06's gap, without excitons, local fields, phonons or spin–orbit coupling", "program": "dft", "known_error": "In our tests on 54 crystals with direct gaps over 1.2 eV, it missed the refractive index measured below the gap by 3% on average, while Abbe numbers were about a quarter too high, and absorption near the edge was often only half the measured."}, "notes": ["The onsets share the error of HSE06's gap. In our tests on 80 compounds of Cu or Ag, HSE06 missed the measured gap by 0.35 eV on average, and was usually too narrow.", "The remaining notes are on the crystal's structure and ground state.", "r²SCAN puts Cu's and Ag's filled d levels too high, so such a compound's gap is typically 0.6 to 1.1 eV too narrow, and can close."], "structure": {"cell": {"a": 13.124, "b": 3.876, "c": 6.193}, "sites": [["Lu", "4c", 0.1342, 0.25, 0.0009], ["Cu", "4c", 0.4539, 0.25, 0.883], ["S", "4c", 0.2937, 0.25, 0.7375], ["S", "4c", 0.4599, 0.25, 0.2593]], "relaxed_in": "r²SCAN", "starting_structure": "a calculated one from the Materials Project"}, "values": {"refractive_index_at_long_wavelengths": 2.6, "electronic_permittivity": 6.74, "refractive_index_at_589_nm": 2.78, "refractive_index_at_589_nm_by_polarisation": {"along a": 2.67, "along b": 2.83, "along c": 2.84}, "birefringence_at_long_wavelengths": 0.115, "birefringence_at_589_nm": 0.165, "abbe_number": 10, "onset_of_direct_absorption_at_1_per_μm_eV": 3.05, "onset_above_band_gap_eV": 0.34, "onset_of_direct_absorption_at_10_per_μm_eV": 3.44, "direct_absorption_at_589_nm_per_μm": 0, "efficiency_of_an_ideal_solar_cell_0.5_μm_thick_by_direct_absorption_percent": 3.7}, "ground_state": {"method": "r²SCAN", "program": "dft", "energy_above_hull_meV_per_atom": 0, "magnetic_order": "none"}, "notes_on_the_results": {"notes": ["Every transition is moved up by 0.77 eV, which makes the least direct gap 2.78 eV, as in HSE06. The band gap in HSE06 is 2.71 eV, and without phonons nothing is absorbed between the two.", "The transition across r²SCAN's least direct gap, at Γ, is forbidden or nearly so: its Kane energy 2|p|²/m is under 0.01 eV. The first transition at that point whose mean Kane energy is 1 eV or more lies 0.69 eV higher.", "Some polarisation reaches 1 per μm at 3.02 eV, and at 3.14 eV all of them do, a spread of 0.11 eV. By axis, it is first reached at 3.14 eV along a, 3.02 eV along b and 3.08 eV along c.", "Up to 10 eV, the mean ε₂, smoothed by 0.1 eV, has peaks of 8.3 at 4.0 eV, 7.3 at 5.8 eV and 7.6 at 7.6 eV.", "Sunlight (AM1.5G) offers 3.9 mA/cm² above the band gap of 2.71 eV, of which a film 500 nm thick on a mirror, with no reflection at its front, absorbs 1.7 by direct transitions. With only the radiative loss of a perfect absorber with that gap, a film's efficiency would be 3.7%.", "The remaining notes are on the crystal's structure and ground state.", "The crystal's relaxation began in space group P2_12_12_1 with 16 atoms in the primitive cell, and ended within 0.03 Å of the higher symmetry of space group Pnma."]}, "run_times": {"this_property": ["HSE06 single point with band energies (16 atoms, 30 k-points, bands at 6 k-points): 42 s on 16 vCPUs (AMD EPYC).", "r²SCAN single point with independent-particle optics (16 atoms, 64 k-points, 193 bands, k·p interpolation between the k-points): 3.4 min on 4 vCPUs (AMD EPYC).", "r²SCAN single point with independent-particle optics (16 atoms, 64 k-points, 1 k-point for the optics, 46 empty bands): 55 s on 4 vCPUs (AMD EPYC).", "Together these used 29 vCPU-minutes."]}}